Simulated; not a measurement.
{"formula": "Cs2TlAgBr6", "space_group": "Fm-3m", "property": "relaxed structure and ground state", "method": {"name": "r²SCAN+D4", "program": "dft", "in_general": "The crystal is relaxed with density functional theory in a plane-wave PAW code, using r²SCAN+D4, with spin. That is r²SCAN, a meta-GGA functional, with the D4 correction for dispersion forces. DFT starts from a learned potential's guess (PET-MAD or PET-OMat) where that lies near the starting structure, and from the starting structure too where the guess goes far. A few collinear magnetic orders are tried wherever a moment survives, and the relaxation keeps the starting symmetry unless such an order lowers it. All this is at 0 K, for perfectly ordered crystals, without zero-point energy, spin–orbit coupling or a Hubbard U. D4 adds an attraction between pairs of atoms, whose strength goes by their elements, their numbers of neighbours and their estimated charges, and a term for triples. For many elements the pairs' strength can change abruptly with the number of neighbours, which put steps of up to 40 meV per atom in the energies of their measured crystals as we scaled the cells. Such steps turned up with Be, Na, Mg, K, Ca, Cr, Mn, Fe, Co, Ni, Rb, Sr, Tc, Ru, Pd, In, Sn, Cs, Ba, Eu, Re, Os, Tl and Pb, though seldom with some of them. Smaller ones, of up to about 7 meV per atom, also turned up with some of the other elements, most often Mo and W."}, "notes": ["The dispersion term of r²SCAN+D4 can change abruptly with an atom's number of neighbours. As we scaled measured crystals' cells, this put steps of up to 5 meV per atom in the energies of some with Cs, and of up to 13 meV per atom in the energies of some with Tl. We didn't check this crystal or its elements' references for such a step. One could make its cell and energy wrong."], "structure": {"cell": {"a": 11.106}, "sites": [["Cs", "8c", 0.25, 0.25, 0.25], ["Tl", "4a", 0, 0, 0], ["Ag", "4b", 0.5, 0.5, 0.5], ["Br", "24e", 0.2515, 0, 0]], "relaxed_in": "r²SCAN+D4", "starting_structure": "a calculated one from the Materials Project", "before_relaxation": {"space_group": "Fm-3m", "cell": {"a": 11.148}, "sites": [["Cs", "8c", 0.25, 0.25, 0.25], ["Tl", "4a", 0, 0, 0], ["Ag", "4b", 0.5, 0.5, 0.5], ["Br", "24e", 0.2515, 0, 0]]}}, "values": {"volume_Å3_per_atom": 34.24, "density_g_per_cm3": 5.13, "formation_energy_eV_per_atom": -1.209, "band_gap_eV": 0.0, "magnetic_order": "none"}, "notes_on_the_results": {"notes": ["Relaxed Cs₂TlAgBr₆: space group Fm-3m, 10 atoms in the primitive cell, 34.24 Å³ per atom, 5.13 g/cm³", "Neighbours: Cs has 12 Br at 3.93 Å [CsBr₁₂ cuboctahedron]. Tl has 6 Br at 2.79 Å [TlBr₆ octahedron]. Ag has 6 Br at 2.76 Å [AgBr₆ octahedron]. Br has 1 Ag at 2.76 Å, 1 Tl at 2.79 Å (Ag–Br–Tl 180°) and 4 Cs at 3.93 Å.", "Formation energy: −1.209 eV per atom, from bcc Cs (space group Im-3m), hcp Tl (space group P6_3/mmc), fcc Ag (space group Fm-3m) and solid Br₂ (space group Cmce).", "Magnetism: no moments. No lower state came from starting with parallel spins.", "Band gap (r²SCAN+D4): none, as the valence and conduction bands overlap, by at least 0.18 eV. The density of states at the Fermi level, averaged over about 0.1 eV, is 0.15 per eV per atom."]}, "run_times": {"this_calculation": ["r²SCAN+D4 single point, 5 runs (10 atoms): from 5 s (4×4×4 k-mesh, light settings) to 8 s (7×7×7 k-mesh) on 4 vCPUs (AMD EPYC), summing to 31 s.", "r²SCAN+D4 relaxation (10 atoms, 5×5×5 k-mesh, 4 steps): 8 s on 4 vCPUs (AMD EPYC).", "r²SCAN+D4 single point with band energies, 3 runs (10 atoms, 5×5×5 k-mesh): from 5 s (bands at 15 k-points) to 10 s (bands at 47 k-points) on 4 vCPUs (AMD EPYC), summing to 20 s.", "r²SCAN+D4 single point with band energies (10 atoms, 5×5×5 k-mesh, bands at 97 k-points): 10 s on 16 vCPUs (Intel Xeon).", "Together these used 6.6 vCPU-minutes."]}}